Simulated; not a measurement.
{"formula": "NaYb(BH4)4", "space_group": "C2/c", "property": "electric field gradients and quadrupole couplings", "method": {"name": "r²SCAN", "program": "dft", "known_error": "In our tests on 74 crystals, none a known magnet or with a U, 83 quadrupole couplings lay typically 10% from the measured ones, but small ones can be far off, and in four salts with nearly degenerate d orbitals Fe's Mössbauer splittings were mostly 1.6 to 3 times too large."}, "notes": ["The gradients are for atoms at rest. Vzz is the tensor's principal value of largest size. A coupling is the size of eQVzz/h, for the isotope's tabulated quadrupole moment Q (Stone, IAEA, INDC(NDS)-0833, 2021). A site's number counts its element's sites in the structure's order.", "Spin–orbit coupling is left out, which can move the gradients at and beside Yb. In our tests it moved some heavy elements' by next to nothing, and Bi's in Bi₂Se₃ by over half.", "The gradients are those of the magnetic state, whose order, uneven filling of the orbitals or slight distortion can give a site a gradient or an asymmetry that the structure's symmetry forbids. Where it makes a site's atoms differ, the largest is given. An NQR line leaves out the hyperfine field of that order, which would split it.", "Our tests had no ²H.", "The remaining notes are on the crystal's structure and ground state.", "r²SCAN binds trivalent Yb too weakly, by about 0.6 eV for each Yb atom beyond its usual error, and divalent YbCl₂ by 0.4, in our tests against measurement. It also puts Yb's filled 4f levels too high, which narrows the gap of a compound of divalent Yb or closes it.", "Beside the open 4f shell of trivalent Ce, Eu or Yb, the gap in r²SCAN usually opens at the 4f levels, and was 4 to 8 times too narrow in our tests on five oxides.", "With spin–orbit coupling a gap in r²SCAN is usually too narrow, so it needn't be nearer the real one than the gap without.", "r²SCAN can choose the wrong magnetic order, or give one to a crystal that really has none."], "caution": "The crystal's structure or ground state is in some doubt; see the notes after the results.", "structure": {"cell": {"a": 8.362, "b": 11.994, "c": 8.875, "beta": 90.49}, "sites": [["Na", "4a", 0, 0, 0], ["Yb", "4e", 0, 0.3521, 0.25], ["B", "8f", 0.0174, 0.2338, 0.4697], ["B", "8f", 0.2381, 0.4677, 0.2382], ["H", "8f", 0.011, 0.332, 0.9987], ["H", "8f", 0.0349, 0.1801, 0.5824], ["H", "8f", 0.0934, 0.2013, 0.1117], ["H", "8f", 0.1304, 0.494, 0.6585], ["H", "8f", 0.1397, 0.2342, 0.3928], ["H", "8f", 0.1421, 0.0226, 0.2697], ["H", "8f", 0.1881, 0.464, 0.3683], ["H", "8f", 0.2394, 0.1298, 0.8006]], "relaxed_in": "r²SCAN", "starting_structure": "a measured one from the Crystallography Open Database"}, "values": {"sites": {"Na": {"Vzz_1e21_V_per_m2": -0.83, "asymmetry": 0.7, "isotope": "23Na", "quadrupole_coupling_size_MHz": 2.08, "highest_NQR_line_MHz": 1.12}, "Yb": {"Vzz_1e21_V_per_m2": null}, "B1": {"Vzz_1e21_V_per_m2": -0.74, "asymmetry": 0.27, "Vzz_axis": "towards a neighbouring H", "isotope": "11B", "quadrupole_coupling_size_MHz": 0.725, "highest_NQR_line_MHz": 0.367}, "B2": {"Vzz_1e21_V_per_m2": -0.51, "asymmetry": 0.46, "Vzz_axis": "towards a neighbouring H", "isotope": "11B", "quadrupole_coupling_size_MHz": 0.504, "highest_NQR_line_MHz": 0.261}, "H1": {"Vzz_1e21_V_per_m2": 1.62, "asymmetry": 0.22, "isotope": "2H", "quadrupole_coupling_size_MHz": 0.112, "highest_NQR_line_MHz": 0.09}, "H2": {"Vzz_1e21_V_per_m2": 1.98, "asymmetry": 0.07, "isotope": "2H", "quadrupole_coupling_size_MHz": 0.137, "highest_NQR_line_MHz": 0.105}, "H3": {"Vzz_1e21_V_per_m2": 1.61, "asymmetry": 0.2, "isotope": "2H", "quadrupole_coupling_size_MHz": 0.111, "highest_NQR_line_MHz": 0.089}, "H4": {"Vzz_1e21_V_per_m2": 1.65, "asymmetry": 0.19, "isotope": "2H", "quadrupole_coupling_size_MHz": 0.114, "highest_NQR_line_MHz": 0.091}, "H5": {"Vzz_1e21_V_per_m2": 1.58, "asymmetry": 0.24, "isotope": "2H", "quadrupole_coupling_size_MHz": 0.109, "highest_NQR_line_MHz": 0.089}, "H6": {"Vzz_1e21_V_per_m2": 1.97, "asymmetry": 0.08, "isotope": "2H", "quadrupole_coupling_size_MHz": 0.136, "highest_NQR_line_MHz": 0.105}, "H7": {"Vzz_1e21_V_per_m2": 1.62, "asymmetry": 0.22, "isotope": "2H", "quadrupole_coupling_size_MHz": 0.112, "highest_NQR_line_MHz": 0.09}, "H8": {"Vzz_1e21_V_per_m2": 1.58, "asymmetry": 0.25, "isotope": "2H", "quadrupole_coupling_size_MHz": 0.109, "highest_NQR_line_MHz": 0.089}}}, "ground_state": {"method": "r²SCAN", "program": "dft", "energy_above_hull_meV_per_atom": 36, "magnetic_order": "ferromagnetic", "kind_of_order_is_decided_in_this_method": false}, "notes_on_the_results": {"notes": ["In 10²¹ V/m², Vzz comes out as +4.23 (asymmetry 0.15) at Yb. That isn't given as a value, since the f shell may be partly filled, and this calculation can't be relied on for which of its orbitals are filled.", "By Löwdin's projections, B1's p orbital along the axis of Vzz holds 1.05 electrons, and the two across it 0.85 each on average; B2's p orbital along the axis of Vzz holds 1.03 electrons, and the two across it 0.87 each on average. These counts move charge from anions to cations, so they compare only between sites with like neighbours, and to about 0.03 electron. In our tests an imbalance of under 0.2 electron followed the gradient poorly.", "The remaining notes are on the crystal's structure and ground state.", "The crystal's relaxation began in space group Cmcm with 44 atoms in the primitive cell, and didn't keep that symmetry.", "The magnetic order is undecided, since the lowest states are too close to rank with confidence.", "The gap depends on the order: in r²SCAN and on the same k-points, another state, with opposed spins and no net moment, has a gap that is 0.07 eV wider."]}, "run_times": {"this_property": ["r²SCAN single point with electric field gradients (88 atoms, 45 k-points, spin-polarised): 3.1 min on 16 vCPUs (AMD EPYC).", "r²SCAN single point (88 atoms, 45 k-points, spin-polarised): 3.6 min on 16 vCPUs (AMD EPYC).", "Together these used 1.8 vCPU-hours."]}}